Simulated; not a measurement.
{"material": "VRh₃ on InGaP₂(001)", "family": "metallic compounds on III–V and II–VI semiconductors", "design": {"semiconductor": "InGaP2", "face": "(001)", "contact": "VRh3"}, "name": "VRh₃ on InGaP₂(001)", "semiconductor": "InGaP2", "semiconductor_face": "(001)", "contact": "VRh3", "contact_structure": "relaxed from COD 1523066", "contact_space_group": "Pm-3m", "spin": "none, so any magnetic order is left out", "terminating_element": null, "segregated_element": null, "method": "Periodic cells of alternating semiconductor and contact, each with two interfaces and its own orientation of the contact, which takes the strain. The learned potential PET-MAD chose each cell's endings and arrangement. Our DFT code then relaxed all but the semiconductor's middle in r²SCAN (PAW, 480 eV). A barrier joins r²SCAN's Fermi level to the bulk's HSE06 band edges through the electrostatic potential in that middle, with spin–orbit coupling in the valence edge. It and the interface energy are means of the cell's two interfaces. The interface energy is against the bulk semiconductor and the strained contact, whose strain energy is the learned potential's, at the chemical potentials given, which are in the middle of any range that is left free, and against the pure element for any added atoms. That with no reservoir has each cell at the potentials that favour it least, of those that the two crystals allow with the difference between the two mixed elements held as given. A relaxation has settled once its forces are under 0.12 eV/Å and the next step promises under 0.03 eV, or once they are under 0.35 eV/Å and two steps have gained under 0.03 eV.", "check_against_measurements": {"summary": "This method failed its comparison with measurements on such contacts. Against 47 published barriers of cleanly laid contacts on III–V crystals, nearly all pure metals and two on an antimony-covered face, it was 0.30 eV off (root mean square), and 0.19 eV too low on average. The difference between two contacts on one crystal was 0.22 eV off, which is worse than the 0.17 eV of predicting none, though the difference between two semiconductors under one metal did beat that. These compounds, the ordered alloys and interface energies are unchecked. So these values are this method's, and aren't known to be a real contact's.", "properties": {}}, "notes": ["every interface is clean and at 0 K; the search lets the outer 3 to 4 Å of each crystal mix, which for a reactive metal can take up most or all of the contact, as that may be only 11 Å thick", "the search is short and can miss the lowest arrangement, and the barriers have no image lowering or band bending", "the k-mesh is shifted to leave out the zone's centre, so states at a band's very edge aren't sampled; a negative barrier means that the Fermi level lies in the band, and its size is rough", "VASP supplied the band edges' small steps from the k-mesh to the true extrema, and the spin–orbit shift", "the two mixed elements' chemical potentials differ as the energies of formation of InP and GaP do, or as nearly as the contact allows", "InGaP₂ is an ordered crystal, which stands for the alloy with equal parts"], "caution": "Some of these results are doubtful; see the notes after them.", "electron_barrier_eV": 0.92, "hole_barrier_eV": 0.81, "hse06_band_gap_eV": 1.73, "interface_energy_J_per_m2": -0.09, "interface_energy_with_no_reservoir_J_per_m2": 0.36, "values_are": "means over the cells", "cells_without_a_result": 0, "barrier_standard_error_eV": 0.12, "barrier_standard_error_is": "from these cells' scatter", "chemical_potentials_against_the_elements_eV": {"In": -0.35, "Ga": -0.64, "P": -0.35, "V": -0.83, "Rh": -0.28}, "cells": [{"contact_face": "(110)", "contact_strains_percent": [0.6, -5.1], "area_angstrom2": 96.1, "formula": "Ga23In23P48Rh87V25", "electron_barrier_eV": 1.06, "hole_barrier_eV": 0.68, "interface_energy_J_per_m2": 0.23, "depth_of_the_deepest_atom_whose_bonding_differs_from_the_bulks_angstrom": 4.4, "k_mesh": [4, 4, 1], "largest_force_eV_per_angstrom": 0.031, "relaxation_settled": true, "thickest_mixed_layer_angstrom": 2.0, "contact_atoms": 112, "contact_atoms_over_3.6_angstrom_from_the_semiconductors": 64, "structure_from_the_learned_potential": {"lattice_angstrom": [[4.002, 8.004, 0.0], [-8.004, 8.004, 0.0], [-4.5, 0.109, 37.169]], "species": ["Rh", "Rh", "Rh", "Rh", "Rh", "Rh", "Rh", "Rh", "Rh", "Rh", "V", "V", "V", "Rh", "Rh", "Rh", "Rh", "V", "V", "Rh", "Rh", "Rh", "Rh", "Rh", "Rh", "Rh", "Rh", "Rh", "Rh", "Rh", "P", "P", "P", "P", "P", "P", "In", "Rh", "In", "In", "In", "In", "P", "P", "P", "P", "P", "P", "Ga", "Ga", "Ga", "Ga", "Ga", "Ga", "P", "P", "P", "P", "P", "P", "In", "In", "In", "In", "In", "In", "P", "P", "P", "P", "P", "P", "Ga", "Ga", "Ga", "Ga", "Ga", "Ga", "P", "P", "P", "P", "P", "P", "In", "In", "In", "In", "In", "In", "P", "P", "P", "P", "P", "P", "Ga", "Ga", "Ga", "Ga", "Ga", "Ga", "P", "P", "P", "P", "P", "P", "In", "In", "In", "In", "In", "In", "P", "P", "P", "Ga", "Rh", "Rh", "Rh", "Rh", "P", "Rh", "Rh", "Ga", "Ga", "Ga", "Rh", "Rh", "Rh", "Rh", "P", "Rh", "Ga", "P", "Rh", "Rh", "Rh", "Rh", "Rh", "V", "V", "V", "V", "V", "Rh", "Rh", "Rh", "Rh", "Rh", "Rh", "Rh", "Rh", "Rh", "Rh", "V", "V", "V", "V", "V", "Rh", "Rh", "Rh", "Rh", "Rh", "Rh", "Rh", "Rh", "Rh", "Rh", "Rh", "Rh", "Rh", "Rh", "Rh", "V", "V", "V", "V", "V", "Rh", "Rh", "Rh", "Rh", "Rh", "Rh", "Rh", "Rh", "Rh", "Rh", "Rh", "Rh", "Rh", "Rh", "Rh", "V", "V", "V", "V", "V", "Rh", "Rh", "Rh", "Rh", "Rh"], "cartesian_positions_angstrom": [[-4.946, 9.057, -15.201], [-4.223, 15.406, -15.185], [-2.592, 4.248, -15.156], [-0.582, 8.269, -15.142], [-1.363, 1.902, -15.164], [0.655, 5.876, -15.162], [-6.269, 11.417, -15.172], [-2.921, 13.085, -15.169], [-3.858, 6.601, -15.138], [-1.822, 10.614, -15.122], [1.643, 7.945, -13.972], [-4.037, 11.09, -13.964], [-0.715, 12.543, -13.883], [-5.129, 13.315, -13.856], [-6.042, 7.193, -13.833], [-2.801, 8.531, -13.828], [-0.434, 3.967, -13.828], [-7.162, 9.385, -13.784], [-1.578, 6.254, -13.736], [0.401, 10.298, -13.726], [-1.236, 1.867, -12.419], [-0.541, 8.211, -12.399], [-2.799, 13.111, -12.396], [-4.386, 15.342, -12.349], [0.9, 5.966, -12.329], [-2.056, 10.544, -12.228], [-6.385, 11.303, -12.232], [-4.787, 9.139, -12.139], [-4.114, 6.492, -12.128], [-2.628, 4.199, -12.018], [-0.388, 4.248, -11.585], [-2.63, 8.165, -11.521], [-4.212, 11.533, -11.554], [-6.282, 7.474, -11.47], [1.568, 8.103, -11.457], [-0.818, 12.31, -11.299], [-2.112, 2.297, -9.899], [-5.816, 5.879, -9.916], [-2.118, 5.955, -9.922], [-6.079, 9.91, -9.882], [2.18, 5.924, -9.932], [-2.054, 10.123, -9.615], [-3.72, 13.95, -8.49], [0.028, 6.008, -8.412], [-0.07, 2.001, -8.345], [-4.138, 6.029, -8.337], [0.018, 10.035, -8.222], [-4.115, 10.014, -8.214], [-4.012, 4.071, -6.976], [-4.021, 7.982, -6.983], [-3.997, 12.064, -7.02], [0.017, -0.065, -7.104], [0.009, 4.033, -7.049], [0.028, 7.953, -7.02], [-2.01, 12.009, -5.692], [-6.031, 8.001, -5.71], [-6.007, 12.026, -5.722], [2.036, 7.984, -5.739], [-1.984, 4.009, -5.716], [-1.987, 7.996, -5.72], [-2.001, 10.005, -4.164], [-6.003, 6.003, -4.164], [-6.003, 10.005, -4.164], [2.001, 6.003, -4.164], [-2.001, 2.001, -4.164], [-2.001, 6.003, -4.164], [0.0, 10.005, -2.616], [-4.002, 6.003, -2.616], [-4.002, 10.005, -2.616], [-4.002, 14.007, -2.616], [0.0, 2.001, -2.616], [0.0, 6.003, -2.616], [-4.002, 4.002, -1.308], [-4.002, 8.004, -1.308], [-4.002, 12.006, -1.308], [0.0, 0.0, -1.308], [0.0, 4.002, -1.308], [0.0, 8.004, -1.308], [-2.001, 12.006, 0.0], [-6.003, 8.004, 0.0], [-6.003, 12.006, 0.0], [2.001, 8.004, 0.0], [-2.001, 4.002, 0.0], [-2.001, 8.004, 0.0], [-2.001, 10.005, 1.549], [-6.003, 6.003, 1.549], [-6.003, 10.005, 1.549], [2.001, 6.003, 1.549], [-2.001, 2.001, 1.549], [-2.001, 6.003, 1.549], [0.0, 10.005, 3.098], [-4.002, 6.003, 3.098], [-4.002, 10.005, 3.098], [-4.002, 14.007, 3.098], [0.0, 2.001, 3.098], [0.0, 6.003, 3.098], [-4.002, 4.002, 4.406], [-4.002, 8.004, 4.406], [-4.002, 12.006, 4.406], [0.0, 0.0, 4.406], [0.0, 4.002, 4.406], [0.0, 8.004, 4.406], [-1.975, 11.939, 5.666], [-6.02, 8.171, 5.745], [-6.0, 11.958, 5.777], [2.008, 8.033, 5.754], [-2.022, 3.857, 5.714], [-2.003, 8.105, 5.674], [-6.002, 6.04, 7.025], [-2.018, 5.991, 6.974], [-1.889, 10.038, 7.408], [1.962, 5.968, 7.363], [-2.034, 2.013, 7.546], [-5.992, 10.094, 7.646], [-0.153, 4.485, 8.883], [-3.849, 7.55, 9.159], [-3.609, 12.447, 8.821], [-0.212, 7.511, 8.956], [2.155, 8.073, 9.359], [-0.251, 9.985, 9.534], [-3.738, 10.109, 9.343], [-5.691, 5.933, 9.576], [-3.978, 4.246, 9.447], [-2.013, 5.81, 9.525], [-0.057, 2.348, 9.651], [-7.313, 7.873, 9.717], [2.666, 5.846, 10.194], [-5.92, 10.676, 10.884], [0.5, 4.838, 11.026], [-4.956, 8.152, 11.088], [-2.327, 3.273, 11.034], [-3.444, 12.466, 11.07], [-2.121, 9.905, 11.025], [-0.992, 7.855, 11.242], [-3.796, 5.941, 11.307], [2.516, 9.131, 11.348], [-0.909, 11.74, 11.814], [1.536, 7.136, 12.164], [-7.369, 8.866, 12.155], [-3.997, 10.267, 12.434], [-1.68, 5.574, 12.485], [-6.316, 6.385, 12.287], [0.296, 9.562, 12.428], [-0.437, 3.218, 12.594], [-5.278, 12.807, 12.612], [-2.933, 7.991, 12.675], [-4.232, 14.805, 13.729], [-4.102, 5.851, 13.758], [-2.78, 3.532, 13.76], [2.482, 9.118, 13.811], [-5.224, 8.336, 13.806], [-2.93, 12.381, 13.774], [-6.28, 10.756, 13.785], [-1.76, 10.016, 13.804], [0.546, 5.196, 13.82], [-0.611, 7.542, 13.851], [-7.287, 8.754, 15.243], [-1.734, 5.534, 15.074], [-4.08, 10.361, 15.057], [1.512, 7.179, 15.213], [-0.876, 11.943, 15.302], [-6.128, 6.386, 15.276], [-0.507, 3.166, 15.134], [-2.909, 7.936, 15.106], [-5.239, 12.76, 15.13], [0.332, 9.536, 15.247], [-1.464, 1.171, 16.556], [-3.867, 5.979, 16.548], [-6.28, 10.77, 16.524], [-0.727, 7.527, 16.545], [-3.115, 12.341, 16.56], [-4.328, 14.747, 16.561], [-2.67, 3.572, 16.536], [-5.051, 8.389, 16.55], [0.526, 5.153, 16.538], [-1.935, 9.927, 16.54], [-0.469, 3.178, 17.917], [-2.893, 7.964, 17.953], [-5.3, 12.744, 17.939], [0.298, 9.539, 17.873], [-6.086, 6.367, 17.859], [-7.277, 8.746, 17.889], [-1.683, 5.535, 17.933], [-4.099, 10.369, 17.963], [1.494, 7.178, 17.907], [-0.887, 11.958, 17.872], [-2.716, 3.534, 19.269], [-5.109, 8.352, 19.291], [0.535, 5.165, 19.267], [-1.867, 9.974, 19.271], [-4.292, 14.757, 19.286], [-1.473, 1.167, 19.266], [-3.903, 5.958, 19.283], [-6.32, 10.74, 19.278], [-0.706, 7.548, 19.273], [-3.056, 12.379, 19.287], [-1.682, 5.526, 20.667], [-4.083, 10.367, 20.68], [1.515, 7.184, 20.597], [-0.884, 11.992, 20.577], [-7.295, 8.727, 20.624], [-0.503, 3.195, 20.633], [-2.896, 7.994, 20.624], [-5.273, 12.707, 20.626], [0.32, 9.512, 20.655], [-6.096, 6.372, 20.722]]}, "structure_relaxed_in_r2scan": {"lattice_angstrom": [[4.002, 8.004, 0.0], [-8.004, 8.004, 0.0], [-4.501, 0.085, 37.174]], "species": ["Rh", "Rh", "Rh", "Rh", "Rh", "Rh", "Rh", "Rh", "Rh", "Rh", "V", "V", "V", "Rh", "Rh", "Rh", "Rh", "V", "V", "Rh", "Rh", "Rh", "Rh", "Rh", "Rh", "Rh", "Rh", "Rh", "Rh", "Rh", "P", "P", "P", "P", "P", "P", "In", "Rh", "In", "In", "In", "In", "P", "P", "P", "P", "P", "P", "Ga", "Ga", "Ga", "Ga", "Ga", "Ga", "P", "P", "P", "P", "P", "P", "In", "In", "In", "In", "In", "In", "P", "P", "P", "P", "P", "P", "Ga", "Ga", "Ga", "Ga", "Ga", "Ga", "P", "P", "P", "P", "P", "P", "In", "In", "In", "In", "In", "In", "P", "P", "P", "P", "P", "P", "Ga", "Ga", "Ga", "Ga", "Ga", "Ga", "P", "P", "P", "P", "P", "P", "In", "In", "In", "In", "In", "In", "P", "P", "P", "Ga", "Rh", "Rh", "Rh", "Rh", "P", "Rh", "Rh", "Ga", "Ga", "Ga", "Rh", "Rh", "Rh", "Rh", "P", "Rh", "Ga", "P", "Rh", "Rh", "Rh", "Rh", "Rh", "V", "V", "V", "V", "V", "Rh", "Rh", "Rh", "Rh", "Rh", "Rh", "Rh", "Rh", "Rh", "Rh", "V", "V", "V", "V", "V", "Rh", "Rh", "Rh", "Rh", "Rh", "Rh", "Rh", "Rh", "Rh", "Rh", "Rh", "Rh", "Rh", "Rh", "Rh", "V", "V", "V", "V", "V", "Rh", "Rh", "Rh", "Rh", "Rh", "Rh", "Rh", "Rh", "Rh", "Rh", "Rh", "Rh", "Rh", "Rh", "Rh", "V", "V", "V", "V", "V", "Rh", "Rh", "Rh", "Rh", "Rh"], "cartesian_positions_angstrom": [[-4.936, 9.059, -15.213], [-4.213, 15.424, -15.164], [-2.588, 4.26, -15.158], [-0.586, 8.283, -15.131], [-1.36, 1.929, -15.153], [0.651, 5.876, -15.167], [-6.261, 11.44, -15.188], [-2.924, 13.1, -15.17], [-3.856, 6.627, -15.156], [-1.811, 10.621, -15.115], [1.63, 7.971, -13.993], [-4.037, 11.085, -13.938], [-0.736, 12.576, -13.917], [-5.129, 13.314, -13.865], [-6.016, 7.196, -13.83], [-2.802, 8.541, -13.842], [-0.427, 3.976, -13.839], [-7.169, 9.413, -13.796], [-1.556, 6.271, -13.754], [0.404, 10.314, -13.707], [-1.257, 1.876, -12.431], [-0.525, 8.235, -12.38], [-2.81, 13.109, -12.418], [-4.365, 15.347, -12.385], [0.906, 5.959, -12.351], [-2.007, 10.56, -12.259], [-6.389, 11.3, -12.22], [-4.794, 9.118, -12.114], [-4.108, 6.488, -12.08], [-2.609, 4.198, -12.02], [-0.377, 4.251, -11.607], [-2.633, 8.18, -11.559], [-4.18, 11.467, -11.56], [-6.299, 7.464, -11.459], [1.593, 8.089, -11.454], [-0.806, 12.313, -11.304], [-2.124, 2.295, -9.893], [-5.845, 5.854, -9.913], [-2.138, 5.918, -9.898], [-6.067, 9.928, -9.867], [2.159, 5.876, -9.935], [-2.025, 10.225, -9.624], [-3.743, 13.957, -8.483], [0.016, 6.001, -8.416], [-0.077, 1.99, -8.354], [-4.159, 6.005, -8.33], [0.022, 10.021, -8.215], [-4.092, 10.009, -8.229], [-4.011, 4.057, -6.966], [-4.025, 7.972, -6.989], [-3.997, 12.066, -7.018], [-0.001, -0.072, -7.095], [0.005, 4.02, -7.048], [0.016, 7.941, -7.014], [-2.013, 12.007, -5.691], [-6.036, 8.002, -5.717], [-6.009, 12.023, -5.726], [2.021, 7.984, -5.735], [-1.983, 4.01, -5.714], [-1.996, 7.995, -5.72], [-2.001, 10.005, -4.164], [-6.003, 6.003, -4.164], [-6.003, 10.005, -4.164], [2.001, 6.003, -4.164], [-2.001, 2.001, -4.164], [-2.001, 6.003, -4.164], [0.0, 10.005, -2.616], [-4.002, 6.003, -2.616], [-4.002, 10.005, -2.616], [-4.002, 14.007, -2.616], [0.0, 2.001, -2.616], [0.0, 6.003, -2.616], [-4.002, 4.002, -1.308], [-4.002, 8.004, -1.308], [-4.002, 12.006, -1.308], [0.0, 0.0, -1.308], [0.0, 4.002, -1.308], [0.0, 8.004, -1.308], [-2.001, 12.006, 0.0], [-6.003, 8.004, 0.0], [-6.003, 12.006, 0.0], [2.001, 8.004, 0.0], [-2.001, 4.002, 0.0], [-2.001, 8.004, 0.0], [-2.001, 10.005, 1.549], [-6.003, 6.003, 1.549], [-6.003, 10.005, 1.549], [2.001, 6.003, 1.549], [-2.001, 2.001, 1.549], [-2.001, 6.003, 1.549], [0.0, 10.005, 3.098], [-4.002, 6.003, 3.098], [-4.002, 10.005, 3.098], [-4.002, 14.007, 3.098], [0.0, 2.001, 3.098], [0.0, 6.003, 3.098], [-4.002, 4.002, 4.406], [-4.002, 8.004, 4.406], [-4.002, 12.006, 4.406], [0.0, 0.0, 4.406], [0.0, 4.002, 4.406], [0.0, 8.004, 4.406], [-1.98, 11.956, 5.659], [-6.018, 8.199, 5.754], [-6.002, 11.982, 5.789], [2.022, 8.061, 5.725], [-2.025, 3.859, 5.724], [-2.004, 8.116, 5.672], [-5.989, 6.055, 7.019], [-2.011, 6.002, 6.981], [-1.967, 10.058, 7.393], [1.921, 6.032, 7.343], [-1.978, 1.986, 7.559], [-5.94, 10.117, 7.668], [-0.139, 4.476, 8.891], [-3.87, 7.518, 9.167], [-3.635, 12.488, 8.841], [-0.255, 7.506, 8.873], [2.072, 8.127, 9.482], [-0.344, 9.992, 9.526], [-3.73, 10.155, 9.386], [-5.742, 5.972, 9.586], [-4.01, 4.234, 9.428], [-2.015, 5.727, 9.533], [-0.068, 2.36, 9.71], [-7.354, 7.893, 9.761], [2.648, 5.861, 10.15], [-5.921, 10.656, 10.922], [0.481, 4.871, 11.031], [-4.961, 8.151, 11.096], [-2.39, 3.261, 11.055], [-3.444, 12.487, 11.107], [-2.09, 9.9, 11.073], [-0.947, 7.798, 11.207], [-3.81, 5.904, 11.293], [2.518, 9.144, 11.428], [-0.932, 11.734, 11.898], [1.525, 7.112, 12.237], [-7.359, 8.821, 12.22], [-3.986, 10.25, 12.448], [-1.665, 5.551, 12.493], [-6.306, 6.374, 12.319], [0.259, 9.51, 12.422], [-0.418, 3.207, 12.585], [-5.291, 12.829, 12.606], [-2.912, 7.978, 12.648], [-4.242, 14.78, 13.72], [-4.046, 5.861, 13.752], [-2.765, 3.517, 13.75], [2.499, 9.105, 13.841], [-5.195, 8.343, 13.825], [-2.952, 12.354, 13.794], [-6.263, 10.742, 13.78], [-1.778, 10.008, 13.826], [0.543, 5.174, 13.842], [-0.623, 7.529, 13.856], [-7.286, 8.745, 15.218], [-1.733, 5.515, 15.088], [-4.078, 10.346, 15.088], [1.513, 7.16, 15.206], [-0.873, 11.946, 15.285], [-6.117, 6.368, 15.252], [-0.504, 3.152, 15.149], [-2.905, 7.919, 15.11], [-5.244, 12.744, 15.156], [0.341, 9.522, 15.232], [-1.466, 1.159, 16.566], [-3.875, 5.963, 16.553], [-6.293, 10.752, 16.525], [-0.712, 7.516, 16.537], [-3.092, 12.338, 16.559], [-4.306, 14.73, 16.57], [-2.677, 3.546, 16.544], [-5.059, 8.368, 16.546], [0.528, 5.138, 16.546], [-1.911, 9.914, 16.549], [-0.476, 3.165, 17.922], [-2.89, 7.952, 17.943], [-5.294, 12.734, 17.918], [0.308, 9.529, 17.878], [-6.083, 6.356, 17.86], [-7.276, 8.739, 17.906], [-1.685, 5.533, 17.928], [-4.095, 10.36, 17.95], [1.506, 7.154, 17.91], [-0.882, 11.945, 17.897], [-2.707, 3.523, 19.275], [-5.098, 8.337, 19.284], [0.534, 5.155, 19.264], [-1.876, 9.955, 19.272], [-4.292, 14.74, 19.29], [-1.475, 1.156, 19.269], [-3.895, 5.954, 19.286], [-6.307, 10.741, 19.272], [-0.703, 7.545, 19.269], [-3.065, 12.374, 19.285], [-1.674, 5.519, 20.661], [-4.088, 10.361, 20.675], [1.514, 7.166, 20.588], [-0.885, 11.97, 20.534], [-7.298, 8.736, 20.574], [-0.492, 3.182, 20.624], [-2.888, 7.98, 20.634], [-5.277, 12.693, 20.642], [0.316, 9.502, 20.664], [-6.089, 6.361, 20.737]]}}, {"contact_face": "(100)", "contact_strains_percent": [6.0, 6.0], "area_angstrom2": 64.1, "formula": "Ga16In16P36Rh56V16", "electron_barrier_eV": 0.58, "hole_barrier_eV": 1.15, "interface_energy_J_per_m2": -0.58, "k_mesh": [4, 4, 1], "largest_force_eV_per_angstrom": 0.08, "relaxation_settled": true, "thickest_mixed_layer_angstrom": 0.0, "contact_atoms": 72, "contact_atoms_over_3.6_angstrom_from_the_semiconductors": 48, "structure_from_the_learned_potential": {"lattice_angstrom": [[8.004, 0.0, 0.0], [0.0, 8.004, 0.0], [0.009, -0.007, 39.737]], "species": ["Rh", "Rh", "Rh", "Rh", "V", "V", "V", "V", "Rh", "Rh", "Rh", "Rh", "Rh", "Rh", "Rh", "Rh", "P", "P", "P", "P", "In", "In", "In", "In", "P", "P", "P", "P", "Ga", "Ga", "Ga", "Ga", "P", "P", "P", "P", "In", "In", "In", "In", "P", "P", "P", "P", "Ga", "Ga", "Ga", "Ga", "P", "P", "P", "P", "In", "In", "In", "In", "P", "P", "P", "P", "Ga", "Ga", "Ga", "Ga", "P", "P", "P", "P", "In", "In", "In", "In", "P", "P", "P", "P", "Ga", "Ga", "Ga", "Ga", "P", "P", "P", "P", "Rh", "Rh", "Rh", "Rh", "Rh", "Rh", "Rh", "Rh", "V", "V", "V", "V", "Rh", "Rh", "Rh", "Rh", "Rh", "Rh", "Rh", "Rh", "Rh", "Rh", "Rh", "Rh", "V", "V", "V", "V", "Rh", "Rh", "Rh", "Rh", "Rh", "Rh", "Rh", "Rh", "Rh", "Rh", "Rh", "Rh", "V", "V", "V", "V", "Rh", "Rh", "Rh", "Rh", "Rh", "Rh", "Rh", "Rh", "Rh", "Rh", "Rh", "Rh"], "cartesian_positions_angstrom": [[2.0, 4.252, -14.633], [1.987, 7.747, -14.635], [6.002, 0.25, -14.633], [5.989, 3.745, -14.635], [7.783, 1.99, -14.593], [0.206, 6.004, -14.591], [4.208, 2.002, -14.591], [3.781, 5.992, -14.593], [5.994, 5.999, -13.163], [1.992, 1.997, -13.163], [3.993, 8.001, -12.84], [7.995, 3.999, -12.84], [3.993, 4.0, -12.827], [7.995, 8.002, -12.827], [1.991, 6.0, -12.583], [5.993, 1.997, -12.583], [5.99, 7.838, -11.679], [5.998, 4.163, -11.677], [1.988, 3.836, -11.679], [1.996, 0.161, -11.677], [6.008, 2.005, -9.925], [2.006, 6.007, -9.926], [2.005, 2.004, -9.836], [6.007, 6.006, -9.836], [4.038, 2.004, -8.337], [0.035, 6.006, -8.338], [3.974, 6.006, -8.336], [7.976, 2.004, -8.335], [0.003, 0.004, -7.021], [0.003, 4.007, -7.021], [4.005, 8.008, -7.021], [4.005, 4.006, -7.021], [6.006, -0.004, -5.726], [6.006, 4.007, -5.726], [2.004, 8.009, -5.726], [2.004, 3.998, -5.726], [6.003, 6.003, -4.164], [6.003, 2.001, -4.164], [2.001, 6.003, -4.164], [2.001, 2.001, -4.164], [8.004, 6.003, -2.616], [0.0, 2.001, -2.616], [4.002, 6.003, -2.616], [4.002, 2.001, -2.616], [0.0, 0.0, -1.308], [0.0, 4.002, -1.308], [4.002, 8.004, -1.308], [4.002, 4.002, -1.308], [6.003, 0.0, 0.0], [6.003, 4.002, 0.0], [2.001, 8.004, 0.0], [2.001, 4.002, 0.0], [6.003, 6.003, 1.549], [6.003, 2.001, 1.549], [2.001, 6.003, 1.549], [2.001, 2.001, 1.549], [8.004, 6.003, 3.098], [0.0, 2.001, 3.098], [4.002, 6.003, 3.098], [4.002, 2.001, 3.098], [0.0, 0.0, 4.406], [0.0, 4.002, 4.406], [4.002, 8.004, 4.406], [4.002, 4.002, 4.406], [6.003, -0.014, 5.721], [6.004, 4.004, 5.721], [2.002, 8.006, 5.72], [2.001, 3.988, 5.72], [1.998, 5.998, 7.242], [6.0, 1.996, 7.244], [6.0, 5.998, 7.273], [1.998, 1.996, 7.273], [3.983, 5.989, 8.811], [7.985, 1.987, 8.812], [0.012, 5.988, 8.812], [4.013, 1.984, 8.812], [0.005, 3.986, 10.091], [0.004, 7.989, 10.093], [4.006, 7.988, 10.091], [4.005, 3.987, 10.092], [1.996, 0.104, 11.543], [5.998, 4.105, 11.541], [2.005, 3.864, 11.541], [6.007, 7.866, 11.541], [6.002, 1.985, 12.565], [2.0, 5.987, 12.565], [-0.0, 3.983, 12.694], [4.002, 7.986, 12.694], [-0.002, 7.988, 12.711], [4.0, 3.986, 12.71], [6.004, 5.986, 12.927], [2.002, 1.984, 12.927], [0.224, 5.976, 14.485], [7.776, 1.994, 14.484], [3.774, 5.996, 14.484], [4.226, 1.974, 14.485], [5.989, 0.171, 14.54], [1.987, 4.173, 14.54], [6.011, 3.799, 14.54], [2.009, 7.801, 14.54], [6.0, 1.986, 16.478], [5.999, 5.988, 16.118], [1.997, 1.986, 16.118], [1.998, 5.988, 16.478], [4.001, 3.987, 16.275], [4.0, 7.992, 16.306], [-0.002, 3.99, 16.306], [-0.001, 7.989, 16.275], [3.836, 2.008, 18.017], [4.163, 5.964, 18.021], [0.161, 1.962, 18.021], [-0.166, 6.01, 18.017], [5.986, 4.098, 18.042], [6.017, 7.879, 18.042], [2.015, 3.877, 18.042], [1.984, 8.1, 18.042], [6.003, 1.987, 19.845], [6.0, 5.99, 19.808], [1.998, 1.988, 19.808], [2.001, 5.99, 19.845], [4.002, 3.99, 19.841], [4.002, 7.992, 19.808], [-0.0, 3.99, 19.808], [0.0, 7.992, 19.841], [3.831, 1.97, 21.619], [4.171, 6.007, 21.618], [0.169, 2.005, 21.618], [-0.171, 5.972, 21.619], [6.014, 4.131, 21.606], [5.99, 7.849, 21.605], [1.988, 3.846, 21.605], [2.012, 8.133, 21.606], [6.001, 1.988, 23.116], [6.002, 5.991, 23.555], [2.001, 1.989, 23.555], [1.999, 5.99, 23.116], [4.002, 3.99, 23.332], [4.004, 7.994, 23.357], [0.002, 3.992, 23.357], [0.0, 7.992, 23.332]]}, "structure_relaxed_in_r2scan": {"lattice_angstrom": [[8.004, 0.0, 0.0], [0.0, 8.004, 0.0], [0.005, -0.012, 39.65]], "species": ["Rh", "Rh", "Rh", "Rh", "V", "V", "V", "V", "Rh", "Rh", "Rh", "Rh", "Rh", "Rh", "Rh", "Rh", "P", "P", "P", "P", "In", "In", "In", "In", "P", "P", "P", "P", "Ga", "Ga", "Ga", "Ga", "P", "P", "P", "P", "In", "In", "In", "In", "P", "P", "P", "P", "Ga", "Ga", "Ga", "Ga", "P", "P", "P", "P", "In", "In", "In", "In", "P", "P", "P", "P", "Ga", "Ga", "Ga", "Ga", "P", "P", "P", "P", "In", "In", "In", "In", "P", "P", "P", "P", "Ga", "Ga", "Ga", "Ga", "P", "P", "P", "P", "Rh", "Rh", "Rh", "Rh", "Rh", "Rh", "Rh", "Rh", "V", "V", "V", "V", "Rh", "Rh", "Rh", "Rh", "Rh", "Rh", "Rh", "Rh", "Rh", "Rh", "Rh", "Rh", "V", "V", "V", "V", "Rh", "Rh", "Rh", "Rh", "Rh", "Rh", "Rh", "Rh", "Rh", "Rh", "Rh", "Rh", "V", "V", "V", "V", "Rh", "Rh", "Rh", "Rh", "Rh", "Rh", "Rh", "Rh", "Rh", "Rh", "Rh", "Rh"], "cartesian_positions_angstrom": [[1.996, 4.309, -14.674], [1.996, 7.695, -14.674], [5.998, 0.307, -14.674], [5.998, 3.693, -14.674], [7.806, 2.0, -14.618], [0.188, 6.002, -14.618], [4.19, 2.0, -14.618], [3.804, 6.002, -14.618], [5.998, 6.002, -13.28], [1.996, 2.0, -13.28], [3.997, 8.003, -12.895], [7.999, 4.001, -12.895], [3.997, 4.001, -12.895], [7.999, 8.003, -12.895], [1.996, 6.002, -12.608], [5.998, 2.0, -12.608], [5.998, 7.787, -11.728], [5.998, 4.217, -11.728], [1.996, 3.785, -11.728], [1.996, 0.215, -11.728], [6.001, 2.0, -9.967], [1.999, 6.002, -9.968], [1.999, 2.0, -9.835], [6.001, 6.002, -9.835], [4.038, 2.001, -8.341], [0.036, 6.003, -8.341], [3.962, 6.003, -8.341], [7.964, 2.001, -8.341], [-0.002, -0.0, -7.028], [-0.002, 4.002, -7.028], [4.0, 8.004, -7.028], [4.0, 4.002, -7.028], [6.001, -0.007, -5.717], [6.001, 4.008, -5.717], [1.999, 8.01, -5.717], [1.999, 3.995, -5.717], [6.003, 6.003, -4.164], [6.003, 2.001, -4.164], [2.001, 6.003, -4.164], [2.001, 2.001, -4.164], [8.004, 6.003, -2.616], [0.0, 2.001, -2.616], [4.002, 6.003, -2.616], [4.002, 2.001, -2.616], [0.0, 0.0, -1.308], [0.0, 4.002, -1.308], [4.002, 8.004, -1.308], [4.002, 4.002, -1.308], [6.003, 0.0, 0.0], [6.003, 4.002, 0.0], [2.001, 8.004, 0.0], [2.001, 4.002, 0.0], [6.003, 6.003, 1.549], [6.003, 2.001, 1.549], [2.001, 6.003, 1.549], [2.001, 2.001, 1.549], [8.004, 6.003, 3.098], [0.0, 2.001, 3.098], [4.002, 6.003, 3.098], [4.002, 2.001, 3.098], [0.0, 0.0, 4.406], [0.0, 4.002, 4.406], [4.002, 8.004, 4.406], [4.002, 4.002, 4.406], [6.003, 0.002, 5.723], [6.003, 3.992, 5.723], [2.001, 7.993, 5.723], [2.001, 4.005, 5.723], [2.002, 5.998, 7.294], [6.004, 1.997, 7.294], [6.004, 5.999, 7.266], [2.001, 1.997, 7.266], [4.017, 5.995, 8.841], [8.019, 1.993, 8.84], [-0.013, 5.995, 8.84], [3.989, 1.993, 8.84], [0.001, 3.994, 10.125], [0.002, 7.996, 10.126], [4.003, 7.996, 10.125], [4.004, 3.994, 10.126], [2.002, -0.119, 11.549], [6.004, 3.883, 11.549], [2.002, 4.097, 11.549], [6.004, 8.099, 11.549], [6.004, 1.989, 12.935], [2.002, 5.991, 12.935], [0.001, 3.99, 12.732], [4.003, 7.992, 12.732], [0.001, 7.992, 12.731], [4.003, 3.99, 12.731], [6.004, 5.991, 12.618], [2.002, 1.989, 12.618], [-0.205, 5.99, 14.486], [8.21, 1.988, 14.486], [4.208, 5.99, 14.486], [3.797, 1.988, 14.486], [6.004, -0.224, 14.551], [2.002, 3.778, 14.551], [6.003, 4.201, 14.551], [2.001, 8.203, 14.551], [6.003, 1.988, 16.069], [6.005, 5.99, 16.537], [2.003, 1.988, 16.537], [2.001, 5.99, 16.069], [4.003, 3.991, 16.295], [4.003, 7.99, 16.294], [0.0, 3.988, 16.294], [0.001, 7.993, 16.295], [4.237, 1.988, 18.018], [3.768, 5.99, 18.018], [-0.234, 1.988, 18.018], [0.235, 5.99, 18.018], [6.004, 3.754, 18.03], [6.003, 8.226, 18.03], [2.001, 4.224, 18.03], [2.002, 7.756, 18.03], [6.004, 1.988, 20.025], [6.003, 5.99, 19.512], [2.001, 1.988, 19.512], [2.002, 5.99, 20.026], [4.002, 3.988, 19.771], [4.002, 7.992, 19.772], [0.0, 3.99, 19.772], [0.0, 7.99, 19.771], [3.775, 1.988, 21.523], [4.229, 5.99, 21.523], [0.227, 1.988, 21.523], [-0.227, 5.99, 21.523], [6.003, 4.241, 21.506], [6.003, 7.738, 21.506], [2.001, 3.736, 21.506], [2.001, 8.243, 21.506], [6.003, 1.988, 22.948], [6.003, 5.99, 23.497], [2.001, 1.988, 23.497], [2.001, 5.99, 22.948], [4.002, 3.989, 23.247], [4.002, 7.99, 23.246], [0.0, 3.988, 23.246], [0.0, 7.991, 23.247]]}}, {"contact_face": "(110)", "contact_strains_percent": [6.0, -0.0], "area_angstrom2": 64.1, "formula": "Ga15In16P36Rh52V15", "electron_barrier_eV": 0.98, "hole_barrier_eV": 0.75, "interface_energy_J_per_m2": 0.03, "depth_of_the_deepest_atom_whose_bonding_differs_from_the_bulks_angstrom": 3.8, "k_mesh": [6, 2, 1], "largest_force_eV_per_angstrom": 0.083, "relaxation_settled": true, "thickest_mixed_layer_angstrom": 2.1, "contact_atoms": 67, "contact_atoms_over_3.6_angstrom_from_the_semiconductors": 33, "structure_from_the_learned_potential": {"lattice_angstrom": [[4.002, 4.002, 0.0], [-8.004, 8.004, 0.0], [0.232, -3.933, 37.374]], "species": ["Rh", "Rh", "Rh", "Rh", "Rh", "Rh", "V", "Rh", "V", "V", "Rh", "Rh", "P", "Rh", "Rh", "Rh", "Rh", "Rh", "P", "Rh", "P", "P", "Rh", "In", "In", "In", "In", "P", "P", "P", "P", "Ga", "Ga", "Ga", "Ga", "P", "P", "P", "P", "In", "In", "In", "In", "P", "P", "P", "P", "Ga", "Ga", "Ga", "Ga", "P", "P", "P", "P", "In", "In", "In", "In", "P", "P", "P", "P", "Ga", "Ga", "Ga", "Ga", "P", "P", "P", "P", "In", "In", "In", "In", "P", "P", "P", "Ga", "Ga", "Rh", "Rh", "Ga", "Rh", "P", "P", "Rh", "Rh", "Rh", "P", "P", "P", "Rh", "Rh", "V", "Rh", "V", "V", "Rh", "Rh", "Rh", "Rh", "Rh", "Rh", "V", "V", "V", "Rh", "Rh", "Rh", "Rh", "Rh", "Rh", "Rh", "Rh", "Rh", "V", "V", "V", "Rh", "Rh", "Rh", "Rh", "Rh", "Rh", "Rh", "Rh", "Rh", "V", "V", "V", "Rh", "Rh", "Rh"], "cartesian_positions_angstrom": [[-3.932, 9.648, -15.145], [-0.638, 2.366, -15.114], [-5.801, 7.61, -15.104], [1.447, 4.264, -15.09], [-1.208, 6.975, -15.062], [-3.17, 5.012, -15.046], [-0.786, 4.65, -13.978], [3.903, 4.058, -14.005], [-3.57, 7.376, -13.897], [1.714, 1.88, -13.878], [-1.667, 9.351, -13.759], [1.113, 6.528, -13.621], [-3.707, 4.577, -12.892], [-0.354, 2.207, -12.431], [-4.149, 9.901, -12.443], [-1.362, 7.047, -12.286], [-5.822, 7.732, -12.269], [1.826, 3.896, -12.274], [0.191, 5.334, -11.753], [-1.796, 4.263, -11.664], [0.03, 0.124, -11.636], [-3.354, 7.985, -11.536], [-3.984, 5.898, -11.077], [1.895, 1.982, -10.311], [-2.359, 10.08, -10.025], [-1.958, 2.276, -9.901], [-1.838, 5.751, -9.507], [-4.131, 5.992, -8.405], [0.074, 1.985, -8.395], [-4.216, 10.029, -8.385], [0.17, 6.025, -8.15], [-0.022, 8.061, -6.97], [-4.05, 8.026, -7.099], [0.001, 0.004, -7.066], [0.074, 3.934, -6.987], [-2.054, 8.009, -5.731], [-6.014, 7.994, -5.73], [2.049, 3.997, -5.689], [-1.974, 4.013, -5.715], [-2.001, 6.003, -4.164], [-6.003, 6.003, -4.164], [2.001, 2.001, -4.164], [2.001, 6.003, -4.164], [0.0, 6.003, -2.616], [-4.002, 6.003, -2.616], [-4.002, 10.005, -2.616], [0.0, 2.001, -2.616], [0.0, 8.004, -1.308], [-4.002, 8.004, -1.308], [0.0, 0.0, -1.308], [0.0, 4.002, -1.308], [-2.001, 8.004, 0.0], [-6.003, 8.004, 0.0], [2.001, 4.002, 0.0], [-2.001, 4.002, 0.0], [-2.001, 6.003, 1.549], [-6.003, 6.003, 1.549], [2.001, 2.001, 1.549], [2.001, 6.003, 1.549], [0.0, 6.003, 3.098], [-4.002, 6.003, 3.098], [-4.002, 10.005, 3.098], [0.0, 2.001, 3.098], [0.0, 8.004, 4.406], [-4.002, 8.004, 4.406], [0.0, 0.0, 4.406], [0.0, 4.002, 4.406], [-1.99, 8.078, 5.703], [-6.061, 7.906, 5.792], [2.01, 4.051, 5.692], [-1.984, 3.97, 5.673], [-1.913, 6.002, 7.127], [-6.01, 10.038, 7.176], [-1.863, 2.038, 7.306], [-2.063, 9.905, 7.562], [0.05, 5.968, 8.706], [-3.765, 6.404, 8.815], [0.033, 2.223, 9.117], [-4.956, 9.28, 9.448], [-0.272, 8.117, 9.514], [-2.745, 8.314, 9.987], [-0.064, 4.261, 10.244], [2.397, 3.885, 10.261], [-7.164, 8.378, 10.332], [-6.101, 6.367, 10.761], [-2.266, 4.155, 11.035], [-3.856, 5.917, 11.365], [-1.135, 2.127, 11.457], [-4.238, 10.3, 11.715], [-2.12, 7.424, 12.012], [0.976, 4.997, 12.136], [-5.989, 8.859, 12.173], [-1.244, 5.452, 12.688], [1.314, 2.833, 13.002], [-3.215, 3.437, 13.093], [-4.059, 7.994, 13.124], [3.359, 4.472, 13.125], [-5.995, 6.018, 13.194], [-3.609, 5.651, 14.242], [-1.064, 3.034, 14.249], [-1.554, 7.748, 14.26], [-6.483, 8.308, 14.342], [-4.388, 10.297, 14.394], [0.895, 5.105, 14.419], [1.381, 2.784, 15.709], [-1.417, 5.233, 15.646], [-3.955, 8.031, 15.706], [-0.744, 0.67, 15.674], [-3.295, 3.413, 15.707], [-6.003, 6.013, 15.683], [-6.347, 8.387, 16.994], [-0.953, 3.022, 16.953], [-3.666, 5.743, 16.942], [-4.337, 10.379, 16.997], [0.988, 5.063, 17.036], [-1.654, 7.672, 16.96], [-0.736, 0.661, 18.3], [-3.246, 3.429, 18.305], [-6.049, 5.958, 18.291], [1.356, 2.729, 18.322], [-1.369, 5.331, 18.286], [-3.971, 8.061, 18.292], [-4.341, 10.392, 19.628], [0.971, 5.052, 19.646], [-1.629, 7.658, 19.617], [-6.295, 8.38, 19.642], [-0.972, 3.051, 19.63], [-3.689, 5.706, 19.601], [1.302, 2.608, 20.975], [-1.419, 5.318, 20.972], [-3.918, 8.101, 20.848], [-0.643, 0.74, 20.907], [-3.273, 3.393, 20.945], [-6.043, 5.999, 20.922]]}, "structure_relaxed_in_r2scan": {"lattice_angstrom": [[4.002, 4.002, 0.0], [-8.004, 8.004, 0.0], [0.29, -3.964, 37.358]], "species": ["Rh", "Rh", "Rh", "Rh", "Rh", "Rh", "V", "Rh", "V", "V", "Rh", "Rh", "P", "Rh", "Rh", "Rh", "Rh", "Rh", "P", "Rh", "P", "P", "Rh", "In", "In", "In", "In", "P", "P", "P", "P", "Ga", "Ga", "Ga", "Ga", "P", "P", "P", "P", "In", "In", "In", "In", "P", "P", "P", "P", "Ga", "Ga", "Ga", "Ga", "P", "P", "P", "P", "In", "In", "In", "In", "P", "P", "P", "P", "Ga", "Ga", "Ga", "Ga", "P", "P", "P", "P", "In", "In", "In", "In", "P", "P", "P", "Ga", "Ga", "Rh", "Rh", "Ga", "Rh", "P", "P", "Rh", "Rh", "Rh", "P", "P", "P", "Rh", "Rh", "V", "Rh", "V", "V", "Rh", "Rh", "Rh", "Rh", "Rh", "Rh", "V", "V", "V", "Rh", "Rh", "Rh", "Rh", "Rh", "Rh", "Rh", "Rh", "Rh", "V", "V", "V", "Rh", "Rh", "Rh", "Rh", "Rh", "Rh", "Rh", "Rh", "Rh", "V", "V", "V", "Rh", "Rh", "Rh"], "cartesian_positions_angstrom": [[-3.971, 9.723, -15.143], [-0.696, 2.364, -15.125], [-5.844, 7.676, -15.085], [1.428, 4.268, -15.059], [-1.278, 7.007, -15.09], [-3.293, 5.016, -15.058], [-0.901, 4.631, -14.046], [3.892, 4.115, -13.959], [-3.644, 7.402, -13.936], [1.714, 2.012, -13.874], [-1.721, 9.373, -13.771], [1.075, 6.578, -13.682], [-3.772, 4.638, -12.883], [-0.406, 2.327, -12.46], [-4.158, 9.972, -12.415], [-1.33, 7.056, -12.242], [-5.822, 7.715, -12.315], [1.881, 3.995, -12.051], [-0.041, 5.116, -11.981], [-2.027, 4.187, -11.548], [0.128, 0.286, -11.672], [-3.372, 8.02, -11.645], [-4.014, 5.989, -11.011], [1.914, 2.135, -10.167], [-2.402, 10.119, -10.067], [-1.913, 2.041, -9.974], [-1.785, 5.804, -9.536], [-4.094, 5.977, -8.441], [0.062, 1.975, -8.353], [-4.171, 10.021, -8.348], [0.229, 6.005, -8.188], [0.016, 8.049, -7.009], [-4.02, 7.981, -7.098], [0.019, 0.002, -7.026], [0.059, 3.946, -6.984], [-2.019, 8.002, -5.745], [-5.986, 7.991, -5.725], [2.044, 3.996, -5.689], [-1.973, 4.014, -5.709], [-2.001, 6.003, -4.164], [-6.003, 6.003, -4.164], [2.001, 2.001, -4.164], [2.001, 6.003, -4.164], [0.0, 6.003, -2.616], [-4.002, 6.003, -2.616], [-4.002, 10.005, -2.616], [0.0, 2.001, -2.616], [0.0, 8.004, -1.308], [-4.002, 8.004, -1.308], [0.0, 0.0, -1.308], [0.0, 4.002, -1.308], [-2.001, 8.004, 0.0], [-6.003, 8.004, 0.0], [2.001, 4.002, 0.0], [-2.001, 4.002, 0.0], [-2.001, 6.003, 1.549], [-6.003, 6.003, 1.549], [2.001, 2.001, 1.549], [2.001, 6.003, 1.549], [0.0, 6.003, 3.098], [-4.002, 6.003, 3.098], [-4.002, 10.005, 3.098], [0.0, 2.001, 3.098], [0.0, 8.004, 4.406], [-4.002, 8.004, 4.406], [0.0, 0.0, 4.406], [0.0, 4.002, 4.406], [-1.989, 8.112, 5.724], [-6.064, 7.887, 5.794], [2.001, 4.038, 5.704], [-1.98, 3.99, 5.676], [-1.884, 6.029, 7.122], [-6.054, 10.004, 7.176], [-1.858, 2.038, 7.265], [-2.084, 9.937, 7.638], [0.089, 5.992, 8.687], [-3.728, 6.392, 8.817], [-0.047, 2.196, 9.131], [-4.81, 9.412, 9.369], [-0.27, 8.121, 9.486], [-2.712, 8.296, 10.043], [-0.102, 4.261, 10.179], [2.414, 3.874, 10.131], [-7.044, 8.36, 10.281], [-6.052, 6.358, 10.808], [-2.257, 4.121, 11.03], [-3.81, 5.876, 11.358], [-1.11, 2.09, 11.364], [-4.231, 10.336, 11.677], [-2.106, 7.392, 12.048], [0.997, 4.965, 12.081], [-5.972, 8.912, 12.138], [-1.249, 5.431, 12.727], [1.293, 2.826, 12.988], [-3.187, 3.406, 13.075], [-4.071, 7.998, 13.078], [3.32, 4.526, 13.16], [-5.991, 6.023, 13.2], [-3.629, 5.637, 14.217], [-1.067, 2.998, 14.212], [-1.57, 7.753, 14.248], [-6.474, 8.329, 14.299], [-4.342, 10.335, 14.342], [0.959, 5.14, 14.364], [1.384, 2.736, 15.708], [-1.37, 5.293, 15.674], [-3.996, 8.006, 15.678], [-0.726, 0.676, 15.668], [-3.327, 3.385, 15.713], [-5.98, 6.034, 15.68], [-6.336, 8.395, 16.966], [-0.961, 3.064, 16.909], [-3.652, 5.735, 16.922], [-4.357, 10.349, 16.966], [0.973, 5.019, 16.993], [-1.703, 7.666, 16.934], [-0.701, 0.679, 18.286], [-3.274, 3.414, 18.265], [-6.018, 6.001, 18.273], [1.339, 2.7, 18.294], [-1.359, 5.352, 18.282], [-3.988, 8.042, 18.29], [-4.342, 10.364, 19.603], [0.968, 5.003, 19.618], [-1.666, 7.671, 19.615], [-6.309, 8.374, 19.635], [-1.003, 3.033, 19.591], [-3.69, 5.686, 19.591], [1.34, 2.696, 20.939], [-1.408, 5.323, 20.943], [-3.966, 8.06, 20.789], [-0.674, 0.713, 20.838], [-3.295, 3.364, 20.901], [-6.03, 6.011, 20.905]]}}, {"contact_face": "(111)", "contact_strains_percent": [6.0, 2.0], "area_angstrom2": 80.1, "formula": "Ga19In20P45Rh60V16", "electron_barrier_eV": 1.07, "hole_barrier_eV": 0.66, "interface_energy_J_per_m2": -0.04, "rough_electron_barriers_at_the_semiconductors_upper_and_lower_faces_from_the_field_in_its_middle_eV": [1.01, 1.13], "k_mesh": [6, 2, 1], "largest_force_eV_per_angstrom": 0.063, "relaxation_settled": true, "thickest_mixed_layer_angstrom": 1.8, "contact_atoms": 76, "contact_atoms_over_3.6_angstrom_from_the_semiconductors": 36, "structure_from_the_learned_potential": {"lattice_angstrom": [[4.002, 4.002, 0.0], [-12.006, 8.004, 0.0], [3.121, -2.342, 36.595]], "species": ["V", "V", "V", "Rh", "Rh", "Rh", "Rh", "Rh", "Rh", "Rh", "Rh", "Rh", "P", "P", "P", "P", "Rh", "V", "P", "Rh", "Rh", "Rh", "Rh", "Rh", "Rh", "Rh", "In", "In", "In", "In", "In", "P", "P", "P", "P", "P", "Ga", "Ga", "Ga", "Ga", "Ga", "P", "P", "P", "P", "P", "In", "In", "In", "In", "In", "P", "P", "P", "P", "P", "Ga", "Ga", "Ga", "Ga", "Ga", "P", "P", "P", "P", "P", "In", "In", "In", "In", "In", "P", "P", "P", "P", "P", "Ga", "Ga", "Ga", "Ga", "Ga", "P", "P", "P", "P", "P", "In", "In", "In", "In", "In", "P", "P", "P", "P", "P", "Ga", "Ga", "Ga", "Rh", "Ga", "Rh", "Rh", "Rh", "Rh", "Rh", "P", "P", "P", "Rh", "P", "P", "Rh", "Rh", "Rh", "Rh", "Rh", "Rh", "Rh", "Rh", "Rh", "V", "V", "V", "Rh", "Rh", "Rh", "V", "V", "V", "Rh", "Rh", "Rh", "Rh", "Rh", "Rh", "Rh", "Rh", "Rh", "V", "V", "V", "Rh", "Rh", "Rh", "Rh", "Rh", "Rh", "Rh", "Rh", "Rh", "V", "V", "V", "Rh", "Rh", "Rh", "Rh", "Rh", "Rh"], "cartesian_positions_angstrom": [[1.723, 3.727, -14.558], [-3.681, 4.904, -14.485], [-8.895, 6.267, -14.498], [-7.002, 8.003, -14.544], [-9.607, 8.726, -14.475], [-4.34, 7.514, -14.522], [-3.012, 2.177, -14.407], [-0.907, 4.032, -14.482], [-6.214, 5.376, -14.421], [-0.224, 1.434, -14.318], [-7.542, 10.704, -14.239], [-1.79, 6.572, -14.153], [-8.091, 8.842, -12.656], [-3.629, 8.52, -12.606], [-0.239, 3.091, -12.506], [-0.174, 6.4, -12.407], [2.103, 2.554, -12.456], [-4.319, 6.206, -12.399], [-0.106, -0.012, -12.364], [-5.804, 9.137, -12.364], [-2.704, 4.171, -12.264], [-1.821, 1.384, -12.146], [-7.251, 6.68, -12.149], [-5.564, 4.145, -11.864], [-9.965, 7.814, -11.838], [-0.156, 4.687, -10.901], [-2.234, 6.194, -10.072], [-10.029, 9.634, -9.889], [-5.973, 10.078, -9.861], [-6.034, 5.931, -9.864], [-1.962, 2.603, -9.809], [-0.07, 5.981, -8.472], [-8.017, 9.977, -8.339], [-4.033, 6.062, -8.299], [-8.004, 5.99, -8.271], [0.021, 2.028, -8.316], [-8.001, 8.01, -7.0], [-4.005, 3.999, -7.084], [-3.998, 8.022, -6.962], [-0.031, -0.011, -7.039], [0.046, 4.041, -7.041], [-10.022, 8.003, -5.718], [-1.971, 7.999, -5.711], [-6.008, 8.004, -5.688], [2.005, 4.01, -5.704], [-1.994, 4.001, -5.75], [-6.003, 10.005, -4.164], [-2.001, 6.003, -4.164], [-6.003, 6.003, -4.164], [2.001, 2.001, -4.164], [-2.001, 2.001, -4.164], [-8.004, 6.003, -2.616], [0.0, 6.003, -2.616], [-4.002, 6.003, -2.616], [-8.004, 10.005, -2.616], [0.0, 2.001, -2.616], [-8.004, 8.004, -1.308], [-4.002, 4.002, -1.308], [-4.002, 8.004, -1.308], [0.0, 0.0, -1.308], [0.0, 4.002, -1.308], [-10.005, 8.004, 0.0], [-2.001, 8.004, 0.0], [-6.003, 8.004, 0.0], [2.001, 4.002, 0.0], [-2.001, 4.002, 0.0], [-6.003, 10.005, 1.549], [-2.001, 6.003, 1.549], [-6.003, 6.003, 1.549], [2.001, 2.001, 1.549], [-2.001, 2.001, 1.549], [-8.004, 6.003, 3.098], [0.0, 6.003, 3.098], [-4.002, 6.003, 3.098], [-8.004, 10.005, 3.098], [0.0, 2.001, 3.098], [-8.004, 8.004, 4.406], [-4.002, 4.002, 4.406], [-4.002, 8.004, 4.406], [0.0, 0.0, 4.406], [0.0, 4.002, 4.406], [-9.998, 7.953, 5.717], [-1.994, 8.077, 5.664], [-6.012, 7.984, 5.71], [1.996, 3.974, 5.713], [-2.002, 4.018, 5.742], [-2.021, 6.12, 7.219], [-9.985, 9.956, 7.263], [-2.041, 1.969, 7.279], [-5.915, 9.957, 7.304], [-6.03, 6.011, 7.323], [-7.961, 9.814, 8.756], [-0.003, 2.043, 8.766], [-3.993, 6.18, 8.782], [-0.049, 6.135, 8.855], [-7.977, 5.578, 8.915], [-3.204, 4.206, 9.82], [-8.309, 11.763, 9.911], [-0.737, 4.079, 10.025], [-4.03, 7.78, 10.507], [-8.157, 6.94, 10.76], [-7.949, 9.376, 11.027], [-0.095, 1.834, 11.111], [1.538, 4.101, 11.175], [-0.336, 6.349, 11.295], [-10.322, 7.658, 11.712], [-5.984, 8.492, 11.68], [-3.636, 5.64, 11.722], [-2.082, 7.788, 11.758], [-5.862, 6.154, 11.795], [-9.951, 9.998, 11.956], [-2.16, 2.213, 11.956], [-7.721, 7.618, 13.423], [-2.283, 6.192, 13.474], [-4.395, 4.215, 13.474], [-5.764, 9.623, 13.624], [-8.352, 10.327, 13.648], [-1.029, 0.941, 13.635], [0.88, 2.956, 13.702], [-7.198, 4.798, 13.624], [-1.705, 3.574, 13.68], [0.27, 5.591, 13.81], [-5.031, 7.124, 13.838], [-10.38, 8.377, 13.924], [-1.269, 5.175, 15.753], [-7.929, 11.814, 15.828], [-6.618, 6.503, 15.695], [-0.689, 2.366, 15.706], [-7.369, 9.061, 15.641], [-6.054, 3.752, 15.685], [1.441, 4.538, 15.776], [-9.199, 7.254, 15.749], [-3.93, 5.856, 15.675], [-3.334, 3.195, 15.759], [-9.941, 9.916, 15.882], [-4.657, 8.608, 15.85], [-2.155, 2.05, 17.906], [-8.803, 8.713, 17.948], [-3.479, 7.367, 17.859], [2.606, 3.524, 17.972], [-8.015, 6.189, 17.94], [-2.705, 4.835, 17.891], [0.51, 1.302, 18.002], [-6.17, 7.969, 17.933], [-0.833, 6.648, 17.884], [-0.099, 3.998, 17.862], [-6.698, 10.66, 17.895], [-5.454, 5.324, 17.825], [0.984, 2.948, 20.066], [-5.632, 9.52, 20.091], [-4.323, 4.161, 19.974], [-10.302, 8.145, 20.042], [-5.06, 6.748, 20.011], [0.309, 5.46, 20.014], [-8.311, 10.338, 20.004], [-6.997, 4.904, 20.018], [-1.662, 3.633, 19.951], [-1.126, 0.948, 20.12], [-7.686, 7.61, 20.09], [-2.394, 6.276, 19.994]]}, "structure_relaxed_in_r2scan": {"lattice_angstrom": [[4.002, 4.002, 0.0], [-12.006, 8.004, 0.0], [3.105, -2.362, 36.594]], "species": ["V", "V", "V", "Rh", "Rh", "Rh", "Rh", "Rh", "Rh", "Rh", "Rh", "Rh", "P", "P", "P", "P", "Rh", "V", "P", "Rh", "Rh", "Rh", "Rh", "Rh", "Rh", "Rh", "In", "In", "In", "In", "In", "P", "P", "P", "P", "P", "Ga", "Ga", "Ga", "Ga", "Ga", "P", "P", "P", "P", "P", "In", "In", "In", "In", "In", "P", "P", "P", "P", "P", "Ga", "Ga", "Ga", "Ga", "Ga", "P", "P", "P", "P", "P", "In", "In", "In", "In", "In", "P", "P", "P", "P", "P", "Ga", "Ga", "Ga", "Ga", "Ga", "P", "P", "P", "P", "P", "In", "In", "In", "In", "In", "P", "P", "P", "P", "P", "Ga", "Ga", "Ga", "Rh", "Ga", "Rh", "Rh", "Rh", "Rh", "Rh", "P", "P", "P", "Rh", "P", "P", "Rh", "Rh", "Rh", "Rh", "Rh", "Rh", "Rh", "Rh", "Rh", "V", "V", "V", "Rh", "Rh", "Rh", "V", "V", "V", "Rh", "Rh", "Rh", "Rh", "Rh", "Rh", "Rh", "Rh", "Rh", "V", "V", "V", "Rh", "Rh", "Rh", "Rh", "Rh", "Rh", "Rh", "Rh", "Rh", "V", "V", "V", "Rh", "Rh", "Rh", "Rh", "Rh", "Rh"], "cartesian_positions_angstrom": [[1.717, 3.771, -14.54], [-3.688, 4.885, -14.458], [-8.954, 6.199, -14.501], [-6.952, 7.973, -14.516], [-9.575, 8.692, -14.55], [-4.286, 7.504, -14.545], [-2.987, 2.171, -14.418], [-0.968, 4.041, -14.461], [-6.265, 5.39, -14.4], [-0.186, 1.448, -14.329], [-7.532, 10.658, -14.246], [-1.752, 6.625, -14.216], [-8.144, 8.81, -12.717], [-3.678, 8.489, -12.608], [-0.273, 3.061, -12.53], [-0.206, 6.384, -12.455], [2.079, 2.488, -12.501], [-4.101, 6.035, -12.49], [-0.111, -0.075, -12.391], [-5.864, 9.082, -12.304], [-2.673, 4.044, -12.134], [-1.793, 1.319, -12.184], [-7.417, 6.659, -12.121], [-5.57, 4.152, -11.926], [-9.979, 7.749, -11.867], [-0.115, 4.671, -10.963], [-2.215, 6.154, -10.1], [-10.029, 9.633, -9.926], [-5.942, 10.074, -9.828], [-5.979, 5.922, -9.912], [-1.987, 2.464, -9.796], [-0.09, 5.962, -8.449], [-8.026, 9.983, -8.345], [-4.013, 6.069, -8.308], [-7.952, 6.002, -8.271], [0.022, 2.006, -8.316], [-7.994, 8.018, -7.003], [-4.013, 3.999, -7.086], [-3.992, 8.025, -6.966], [-0.031, -0.024, -7.03], [0.03, 4.019, -7.033], [-10.02, 8.003, -5.721], [-1.974, 8.001, -5.709], [-6.002, 8.011, -5.69], [1.997, 4.008, -5.704], [-2.004, 3.996, -5.75], [-6.003, 10.005, -4.164], [-2.001, 6.003, -4.164], [-6.003, 6.003, -4.164], [2.001, 2.001, -4.164], [-2.001, 2.001, -4.164], [-8.004, 6.003, -2.616], [0.0, 6.003, -2.616], [-4.002, 6.003, -2.616], [-8.004, 10.005, -2.616], [0.0, 2.001, -2.616], [-8.004, 8.004, -1.308], [-4.002, 4.002, -1.308], [-4.002, 8.004, -1.308], [0.0, 0.0, -1.308], [0.0, 4.002, -1.308], [-10.005, 8.004, 0.0], [-2.001, 8.004, 0.0], [-6.003, 8.004, 0.0], [2.001, 4.002, 0.0], [-2.001, 4.002, 0.0], [-6.003, 10.005, 1.549], [-2.001, 6.003, 1.549], [-6.003, 6.003, 1.549], [2.001, 2.001, 1.549], [-2.001, 2.001, 1.549], [-8.004, 6.003, 3.098], [0.0, 6.003, 3.098], [-4.002, 6.003, 3.098], [-8.004, 10.005, 3.098], [0.0, 2.001, 3.098], [-8.004, 8.004, 4.406], [-4.002, 4.002, 4.406], [-4.002, 8.004, 4.406], [0.0, 0.0, 4.406], [0.0, 4.002, 4.406], [-9.995, 7.949, 5.716], [-1.99, 8.083, 5.685], [-6.009, 7.972, 5.716], [1.994, 4.011, 5.71], [-2.012, 4.04, 5.75], [-2.056, 6.133, 7.243], [-9.97, 9.976, 7.207], [-2.056, 2.001, 7.286], [-5.87, 9.943, 7.292], [-6.024, 6.015, 7.352], [-7.948, 9.85, 8.689], [0.019, 2.073, 8.734], [-4.009, 6.209, 8.858], [-0.061, 6.174, 8.861], [-7.97, 5.601, 8.978], [-3.147, 4.222, 9.87], [-8.19, 11.863, 9.76], [-0.665, 4.072, 9.981], [-4.027, 7.796, 10.595], [-8.194, 7.059, 10.741], [-8.03, 9.536, 10.99], [-0.111, 1.858, 11.146], [1.7, 3.949, 11.114], [-0.283, 6.284, 11.299], [-10.366, 7.63, 11.728], [-6.109, 8.47, 11.67], [-3.68, 5.621, 11.797], [-2.034, 7.718, 11.778], [-5.931, 6.106, 11.689], [-9.992, 9.877, 12.045], [-2.171, 2.025, 12.026], [-7.724, 7.572, 13.412], [-2.285, 6.166, 13.52], [-4.39, 4.143, 13.47], [-5.754, 9.587, 13.612], [-8.332, 10.292, 13.666], [-1.031, 0.892, 13.705], [0.888, 2.914, 13.718], [-7.204, 4.758, 13.558], [-1.678, 3.537, 13.646], [0.213, 5.438, 13.856], [-5.097, 7.035, 13.805], [-10.487, 8.213, 14.0], [-1.327, 5.123, 15.796], [-7.952, 11.753, 15.887], [-6.622, 6.419, 15.662], [-0.596, 2.38, 15.72], [-7.288, 9.052, 15.649], [-5.944, 3.795, 15.685], [1.432, 4.451, 15.807], [-9.19, 7.18, 15.756], [-3.977, 5.763, 15.657], [-3.295, 3.11, 15.719], [-9.888, 9.84, 15.848], [-4.598, 8.488, 15.775], [-2.14, 1.988, 17.892], [-8.782, 8.657, 17.92], [-3.456, 7.309, 17.814], [2.42, 3.4, 18.003], [-8.115, 6.112, 17.956], [-2.841, 4.68, 17.905], [0.551, 1.318, 17.984], [-6.138, 7.971, 17.89], [-0.781, 6.657, 17.894], [-0.14, 3.99, 17.911], [-6.694, 10.653, 17.933], [-5.518, 5.3, 17.838], [0.976, 2.937, 20.066], [-5.678, 9.467, 20.111], [-4.375, 4.161, 20.005], [-10.22, 8.191, 20.053], [-4.93, 6.802, 20.016], [0.443, 5.539, 20.047], [-8.364, 10.231, 20.004], [-7.08, 4.775, 20.021], [-1.723, 3.51, 19.982], [-1.094, 0.847, 20.047], [-7.707, 7.551, 20.044], [-2.425, 6.183, 19.959]]}}], "notes_on_the_results": {"notes": ["in cells 2, 3 and 4 the two interfaces together are rich in the semiconductor's anions, as the search could choose among a face's endings and add atoms; a real contact with fewer to draw on could have another barrier", "in 3 of its 4 cells the two crystals have mixed, so the interface isn't abrupt: the barrier there is that of the mixed layer found, and not of the contact's own crystal and face, and the interface energy includes the heat of that reaction, as far as this thin cell and short search let it go", "the search could add or remove atoms at the chemical potentials given, as if from a reservoir, and the interface energy includes what that gained; had the two crystals been their only source, with pure elements left over or the alloy's proportions shifted, the same cells would give 0.36 J/m², or less if those elements reacted in turn", "along (001) this ordered alloy is a stack of pure planes, and the search tried only three of each face's four endings, so which parent compound's layer meets the contact, and a surplus of up to a plane, may come from that limit or from only a slight preference"]}, "run_times": ["structure search with the learned potential PET-MAD, 7 runs (132 to 206 atoms): 537 to 1,167 s each on 16 vCPUs (AMD EPYC, Intel Xeon).", "r²SCAN relaxation in our DFT code, 4 runs (134 to 206 atoms): 334 to 600 s each on 16 vCPUs (AMD EPYC).", "r²SCAN single point in our DFT code (206 atoms): 2,759 s on 60 vCPUs (Intel Xeon).", "r²SCAN single point in our DFT code, 3 runs (134 to 160 atoms): 191 to 364 s each on 16 vCPUs (AMD EPYC)."]}